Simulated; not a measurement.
{"formula": "PdIr2F9", "space_group": "P321", "property": "dielectric response", "method": {"name": "PBEsol+U (U = 2.5 eV on Ir and 3.5 eV on Pd) perturbation theory, at 0 K", "program": "dft", "known_error": "In our tests of PBEsol on magnetic insulators, nearly all with a U, the electronic permittivity was typically 17% above the measured one (17 crystals, whose mean errors ran from 5 to 40%), and the static one typically 15% off, mostly too high, and at worst by about 43% (19, many measured at room temperature), but no tested crystal had a moment on a 4d or 5d metal."}, "notes": ["HSE06, or a U, can also open a gap in a crystal that is really a metal, and an insulator's response then doesn't apply to it.", "The remaining notes are on the crystal's structure and ground state.", "Without a U, r²SCAN can turn an insulating oxide or halide with moments into a metal.", "The magnetic orders were compared without spin–orbit coupling, which is strong on Ir, and can change which is lowest.", "r²SCAN can give a metal moments that are too large, or that the real one lacks, and can choose the wrong order."], "caution": "Some of these results are doubtful; see the notes after them.", "values": {"static_permittivity": null, "electronic_permittivity": null, "ionic_permittivity": null, "refractive_index": null, "principal_refractive_indices": null, "birefringence": null, "reflectance_below_the_gap": null, "electronic_polarisability_Å3_per_formula_unit": null, "static_permittivity_tensor": null, "electronic_permittivity_tensor": null, "born_charges_e": null, "infrared_active_frequencies_cm-1": null, "permittivity_that_each_adds": null, "other_optical_frequencies_cm-1": null, "highest_polar_longitudinal_frequency_cm-1": null}, "structure": {"cell": {"a": 5.054, "c": 7.383}, "sites": [["Pd", "1a", 0, 0, 0], ["Ir", "2d", "1/3", "2/3", 0.3462], ["F", "3f", 0.6547, 0, 0.5], ["F", "6g", 0.0353, 0.3502, 0.1912]], "relaxed_in": "r²SCAN", "starting_structure": "a calculated one, made by putting other elements into a structure from the Materials Project or the Crystallography Open Database and relaxing it with the learned potential PET-OMat"}, "ground_state": {"method": "r²SCAN", "program": "dft", "energy_above_hull_meV_per_atom": 45, "magnetic_order": "ferromagnetic"}, "notes_on_the_results": {"notes": ["No permittivity is given. In r²SCAN the gap is under 0.3 eV, so the crystal was relaxed again in PBEsol+U, with a U of 2.5 eV on Ir and 3.5 eV on Pd. These results are for that crystal, and the structure that is given is the one from which it began. The new cell is 0.9% larger. In PBEsol+U the crystal has no gap, so it screens a steady field completely.", "The crystal has no gap in r²SCAN, and a separate run found one of 0.49 eV in HSE06. That gap is from a start with the d or f orbitals filled another way, which ends 2 meV per atom below the usual start, with no atom moved. That gap is without spin–orbit coupling, which could narrow or close it. A run from such a start needn't keep the magnetic order.", "The remaining notes are on the crystal's structure and ground state.", "The Pd ions lie on a symmetry axis and, by a rough count from the net moment, may have their d level partly filled. Uniform strains that split it led to no clearly lower state, but no run started from a Jahn–Teller distortion that alternates from ion to ion. So r²SCAN could have missed a gap that needs such a distortion, or an order of the orbitals or charges.", "The ground state's Fermi level lies about 0.3 eV below a gap of about 0.6 eV, with 1 hole between them for every 12 atoms."]}, "run_times": {"this_property": ["PBEsol+U single point, 12 runs (12 atoms, spin-polarised): from 6 s (36 k-points, light settings) to 17 s (75 k-points) on 4 vCPUs, summing to 2.0 min.", "PBEsol+U single point (12 atoms, 700 k-points, spin-polarised): 13 s on 16 vCPUs (AMD EPYC).", "PBEsol+U search for the lowest filling of the orbitals, 2 runs (12 atoms, 18 k-points, spin-polarised, light settings): 6 to 21 s each on 4 vCPUs.", "PBEsol+U relaxation (12 atoms, 288 k-points, spin-polarised, 7 steps): 15 s on 16 vCPUs (Intel Xeon).", "PBEsol+U single point with band energies, 4 runs (12 atoms, 700 k-points, spin-polarised): from 7 s (bands at 16 k-points) to 30 s (bands at 562 k-points) on 16 vCPUs (AMD EPYC), summing to 64 s.", "Together these used 34 vCPU-minutes."]}}